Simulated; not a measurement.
{"formula": "FrGaH3", "space_group": "C2/m", "property": "electric field gradients and quadrupole couplings", "method": {"name": "r²SCAN", "program": "dft", "known_error": "In our tests on 74 crystals, 83 quadrupole couplings of various elements lay typically 10% from the measured ones, and within 25% four times in five, though small ones can be far off."}, "notes": ["The gradients are for atoms at rest. Vzz is the tensor's principal value of largest size. A coupling is the size of eQVzz/h, for the isotope's tabulated quadrupole moment Q (Stone, IAEA, INDC(NDS)-0833, 2021). A site's number counts its element's sites in the structure's order.", "We haven't compared a gradient at Fr with measurement, so the known error doesn't cover it.", "Our tests had no ²H.", "The values leave out spin–orbit coupling.", "The remaining notes are on the crystal's structure and ground state.", "Nearly all the compounds of Fr from which the hull is built are copies of like elements' compounds, so a missing competing phase is likelier than usual.", "The gap in r²SCAN is typically 20 to 30% too narrow, by our tests."], "structure": {"cell": {"a": 12.854, "b": 6.144, "c": 5.316, "beta": 98.49}, "sites": [["Fr", "4i", 0.1472, 0, 0.2905], ["Ga", "4i", 0.4175, 0, 0.0884], ["H", "4i", 0.3148, 0, 0.8701], ["H", "8j", 0.1016, 0.2895, 0.7449]], "relaxed_in": "r²SCAN", "starting_structure": "a guess, made by putting other elements into another crystal's structure, with its cell estimated from like compounds, by learned potentials and a fit to DFT's volumes"}, "values": {"sites": {"Fr": {"Vzz_1e21_V_per_m2": 14.5, "asymmetry": 0.11}, "Ga": {"Vzz_1e21_V_per_m2": -4.64, "asymmetry": 0.5, "Vzz_axis": "at 65° to the line to its nearest atom, an H", "isotope": "69Ga", "quadrupole_coupling_size_MHz": 19.2, "highest_NQR_line_MHz": 9.99}, "H1": {"Vzz_1e21_V_per_m2": 0.87, "asymmetry": 0.08, "isotope": "2H", "quadrupole_coupling_size_MHz": 0.06, "highest_NQR_line_MHz": 0.046}, "H2": {"Vzz_1e21_V_per_m2": 0.97, "asymmetry": 0.03, "isotope": "2H", "quadrupole_coupling_size_MHz": 0.067, "highest_NQR_line_MHz": 0.051}}}, "ground_state": {"method": "r²SCAN", "program": "dft", "energy_above_hull_meV_per_atom": 0, "magnetic_order": "none"}, "notes_on_the_results": {"notes": ["By Löwdin's projections, Ga's p orbital along the axis of Vzz holds 0.88 electrons, and the two across it 0.72 each on average. These counts move charge from anions to cations, so they compare only between sites with like neighbours, and to about 0.03 electron. In our tests an imbalance of under 0.2 electron followed the gradient poorly.", "The remaining notes are on the crystal's structure and ground state.", "The crystal's relaxation began in space group P-1 with 10 atoms in the primitive cell, and ended within 0.03 Å of the higher symmetry of space group C2/m."]}, "run_times": {"this_property": ["r²SCAN single point with electric field gradients (10 atoms, 210 k-points): 7 s on 16 vCPUs (Intel Xeon).", "r²SCAN single point (10 atoms, 210 k-points): 13 s on 16 vCPUs (Intel Xeon).", "Together these used 5.3 vCPU-minutes."]}}